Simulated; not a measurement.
{"formula": "Ti3InN", "space_group": "Pm-3m", "property": "phonon spectrum", "method": {"name": "harmonic phonons by finite displacements in r²SCAN", "program": "The DFT code for the forces and phonopy 4.13 for the interpolation, with our own scripts for the force constants and sums", "known_error": "In our tests on crystals that r²SCAN makes magnetic metals, the highest optical frequency at Γ, without any longitudinal shift, was typically 4% from the measured one and at worst 19% (12 crystals), but it gave a stable ferromagnet (hcp Co) a large imaginary mode in two programs."}, "notes": ["The force constants are from frozen waves at 6 distinct wavevectors, on a superlattice that is at least 8 Å across.", "Its magnetic state has less symmetry than its space group, as has any distortion that comes with it, which can split modes, and where it makes two kinds of one named point, the softer is listed.", "The electrons are smeared by 0.15 eV, which weakens any anomaly that comes from the Fermi surface.", "On a superlattice under 10 Å across the displacements may be off by 5% or more, since it has few of the long waves on which they rest.", "The sums over the modes are given whether or not the crystal survives to each temperature, and leave out anharmonicity, thermal expansion, the electrons' part and the spins' part.", "The k-points can move a metal's low modes far: in our tests a denser mesh raised one by half in one metal, and made a large imaginary one real in another.", "The spectrum is that of this magnetic state, and weak moments that the real metal lacks could hide an instability.", "An instability that the Fermi surface causes between the calculated wavevectors could be missed, as could a weak one to a uniform strain.", "The Debye temperature is that of a Debye spectrum with the same mean frequency, and can lie far from the usual one, which rests on the sound waves.", "The dispersion's lines are in the reciprocal axes of the conventional cell, and run from Γ up to the wave that doubles the primitive cell. A point with * is interpolated, which is least sure for the lowest branches, and can make a real mode imaginary. On a superlattice under 10 Å across, a low mode with * can be off by half or more, as one was in our test of HfVGe. The moments make some equivalent directions unlike. Each line is only one of those, and its indices don't say which.", "The remaining notes are on the crystal's structure and ground state.", "A real form can lie above another if it is made at high pressure or temperature. DFT can also misrank two forms, as r²SCAN puts rutile above anatase, and hcp Co above bcc."], "caution": "The crystal's structure or ground state is in some doubt; see the notes after the results.", "structure": {"cell": {"a": 4.194}, "sites": [["Ti", "3c", 0, 0.5, 0.5], ["In", "1a", 0, 0, 0], ["N", "1b", 0.5, 0.5, 0.5]], "relaxed_in": "r²SCAN", "starting_structure": "a calculated one from the Materials Project"}, "values": {"has_imaginary_modes": false, "highest_frequency_cm-1": 617, "optical_frequencies_at_gamma_cm-1": [170, 173, 173, 197, 229, 229, 254, 270, 270, 557, 557, 615], "frequencies_at_zone_boundary_cm-1": {"M": [65, 84, 103, 116, 140, 181, 200, 203, 211, 249, 267, 332, 487, 539, 567], "R": [101, 101, 116, 143, 143, 150, 254, 269, 270, 270, 270, 373, 492, 492, 581], "X": [112, 115, 118, 132, 146, 193, 208, 210, 221, 230, 253, 293, 502, 555, 617]}, "dispersion_cm-1": {"(ζ, 0, 0)": {"ζ = 0": [0, 0, 0, 170, 173, 173, 197, 229, 229, 254, 269, 269, 557, 557, 615], "ζ = 1/8*": [25, 32, 59, 168, 170, 178, 198, 229, 233, 249, 266, 267, 550, 556, 615], "ζ = 1/4*": [52, 64, 106, 159, 161, 188, 199, 226, 236, 239, 260, 265, 533, 556, 616], "ζ = 3/8*": [82, 95, 136, 140, 148, 193, 202, 221, 223, 233, 255, 282, 512, 555, 617], "ζ = 1/2": [112, 115, 118, 132, 146, 193, 208, 210, 221, 230, 253, 293, 502, 555, 617]}, "(ζ, ζ, 0)": {"ζ = 0": [0, 0, 0, 170, 173, 173, 197, 229, 229, 254, 269, 269, 557, 557, 615], "ζ = 1/8*": [39, 44, 81, 166, 174, 177, 197, 224, 239, 245, 261, 266, 549, 550, 615], "ζ = 1/4*": [74, 85, 132, 154, 183, 187, 195, 202, 219, 253, 253, 270, 529, 532, 614], "ζ = 3/8*": [97, 116, 132, 142, 149, 184, 187, 216, 217, 248, 258, 299, 504, 506, 610], "ζ = 1/2": [106, 123, 128, 128, 146, 172, 172, 226, 226, 247, 262, 318, 491, 491, 607]}, "(ζ, ζ, ζ)": {"ζ = 0": [0, 0, 0, 170, 173, 173, 197, 229, 229, 254, 269, 269, 557, 557, 615], "ζ = 1/8*": [48, 49, 102, 172, 174, 182, 199, 221, 235, 236, 258, 261, 548, 549, 610], "ζ = 1/4*": [85, 96, 143, 160, 168, 185, 201, 205, 224, 250, 254, 273, 525, 528, 596], "ζ = 3/8*": [100, 110, 126, 138, 148, 154, 232, 247, 255, 263, 263, 337, 501, 504, 584], "ζ = 1/2": [101, 101, 116, 143, 143, 150, 254, 269, 270, 270, 270, 373, 492, 492, 581]}}, "density_of_states": {"bin_width_cm-1": 40, "percent_of_modes": [0, 3, 11, 16, 15, 16, 15, 3, 1, 0, 0, 0, 6, 8, 4, 3]}, "mean_frequency_cm-1": 258, "mean_frequency_by_element_cm-1": {"Ti": 220, "In": 137, "N": 496}, "debye_temperature_of_the_mean_frequency_K": 496, "widest_gap_cm-1": 114, "branch_groups": [{"branches": 12, "range_cm-1": [0, 373], "kinetic_energy_percent": {"Ti": 71, "In": 25}}, {"branches": 2, "range_cm-1": [487, 557], "kinetic_energy_percent": {"N": 86, "Ti": 14}}, {"branches": 1, "range_cm-1": [567, 617], "kinetic_energy_percent": {"N": 86, "Ti": 14}}], "zero_point_energy_meV_per_atom": 48.1, "vibrational_free_energy_meV_per_atom": {"50 K": 48, "100 K": 46, "200 K": 33, "298 K": 11, "600 K": -97, "1000 K": -298}, "vibrational_entropy_J_per_K_mol_atoms": {"50 K": 1.7, "100 K": 7.0, "200 K": 17.6, "298 K": 25.6, "600 K": 41.6, "1000 K": 54.0}, "isochoric_heat_capacity_J_per_K_mol_atoms": {"50 K": 4.2, "100 K": 11.6, "200 K": 18.6, "298 K": 21.4, "600 K": 23.9, "1000 K": 24.6}, "isochoric_specific_heat_at_298_K_J_per_g_K": 0.393, "mean_on_site_force_constant_N_per_m": {"Ti": 162, "In": 141, "N": 217}, "rms_displacement_along_one_axis_at_298_K_Å": {"Ti": 0.079, "In": 0.072, "N": 0.078}, "rms_displacement_along_one_axis_at_0_K_Å": {"Ti": 0.044, "In": 0.035, "N": 0.054}}, "ground_state": {"method": "r²SCAN", "program": "dft", "energy_above_hull_meV_per_atom": 28, "magnetic_order": "antiferromagnetic"}, "notes_on_the_results": {"notes": ["The zone's boundary is listed only where a wave doubles the cell. The softest mode there has 99% of its kinetic energy on Ti. Ti moves furthest.", "The forces are those of its calculated antiferromagnetic order at 0 K.", "The remaining notes are on the crystal's structure and ground state.", "The crystal lies 28 meV per atom above another structure of this formula, one from OQMD in space group Cmcm.", "DFT often gives a metal weak moments that the real one lacks, so this one's may not be real.", "In its magnetic order, a distortion strains the crystal by up to 2.8% and shifts atoms by up to 0.02 Å, which is averaged out in the structure that is given."]}, "run_times": {"this_property": ["r²SCAN single point (10 atoms, 576 k-points, spin-polarised): 41 s on 4 vCPUs (AMD EPYC).", "r²SCAN single point, 28 runs (spin-polarised): from 49 s (10 atoms, 576 k-points) to 3.8 min (20 atoms, 288 k-points) on 16 vCPUs, summing to 59 min.", "phonopy, phonon spectrum and thermal properties from given force constants (5 atoms): 2 s on 4 vCPUs (Intel Xeon).", "phonopy, phonon density of states from given force constants (5 atoms): 2 s on 4 vCPUs (Intel Xeon).", "phonopy, phonon dispersion from given force constants (5 atoms): 1 s on 4 vCPUs (Intel Xeon).", "Together these used 16 vCPU-hours."]}}